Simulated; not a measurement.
{"property": "adsorption energy", "adsorbate": "BCl3", "adsorbate_name": "boron trichloride", "adsorbate_formula": "BCl3", "surface": "bare W(110)", "series": ["Adsorption of chlorinating gases on bare W(110), changing the gas", "Adsorption of compounds of B on bare W(110), changing the ligands", "Adsorption of the compounds MCl3 on bare W(110), changing the central atom M", "Adsorption of BCl3 on the close-packed faces of bare metals, changing the metal", "Adsorption of BCl3 on the metals, nitrides and oxides that meet in selective deposition, changing the surface"], "definition": "The energy of the slab with one adsorbate, less those of the relaxed clean slab and the free adsorbate, so that a negative one means binding. It has no zero-point, thermal or spin–orbit term.", "method": "Plane-wave PAW DFT, with a dipole correction and Gaussian smearing of 0.2 eV, extrapolated to none. r²SCAN+rVV10 relaxed the slabs at a cutoff of 570 eV with a Γ-centred 3×3 mesh. rev-vdW-DF2 and vdW-DF2 each relaxed the lowest structure and its references again, with no search of its own (so a looser form may be lower in it) and with the slab scaled to its own lattice, at 510 eV (570 for vdW-DF2). The free adsorbate is in a box, at Γ with 0.01 eV of smearing. The DFT code's cutoffs are the middle of a smooth edge, and its single points have its search for lower electronic states. The slab's runs have no spin.", "slab": "The slab was cut from the bulk crystal, with 4 atomic layers. The lowest 2 are held at the bulk's places. Its cell has 64 W, and one adsorbate on one side, which is 0.88 per nm².", "search": "The learned potential PET-MAD with D3 and another learned potential proposed poses from 208 starts and 48 further moves. DFT took a few steps in 11 trials, and went on to relax 4. The search was for the whole molecule, and didn't look for its reactions, whose products may lie much lower. Starts were put in contact, so a barrier may lie between the gas and a structure here.", "known_errors": "Against 16 measured energies of NH₃ and small organic molecules on Cu, Ag, Au and Pt, r²SCAN+rVV10 failed our check. It missed them by 0.22 eV on average (31% of their mean), always binding too strongly, and changes between like cases by 0.22 eV (42%). The other methods' errors in the energies were 11% in rev-vdW-DF2, 34% in vdW-DF2 and 55% in RPBE (4 cases). None of those adsorbates had B or Cl. Against the RPA on its own structures, on Cu, Ru, Mo and TiN, r²SCAN+rVV10 bound molecules more strongly by 0.42 eV on average (44%, in 38 cases), and atoms and radicals by 0.45 eV (12%, in 17). rev-vdW-DF2 did so by 21% and 13%. In 70 random cases, two searches that were at least as thorough as this one differed by over 0.05 eV in five (by up to 1.2 eV, or about 50%), and in a sixth only one of them found a minimum with the molecule whole. So a lower structure is missed in a few per cent or more. In 25 cases, 1.3 to 2 times the area moved the energy by 0.02 eV on average (1%), and 0.19 at most. On ten metallic faces two more held layers moved CO's and O's energies by 0.06 eV on average (2%), and by 0.13 at most.", "adsorption_energy_eV": {"r²SCAN+rVV10": -2.35, "rev-vdW-DF2": -2.1, "vdW-DF2": -1.08}, "agreement": "The 3 functionals agree on the sign. They span 1.27 eV, or 54% of r²SCAN+rVV10's value.", "lower_product_from_another_start": {"about": "So in r²SCAN+rVV10 the whole adsorbate is at best metastable. The barrier to this wasn't calculated and may be high, and other products may lie lower.", "binding": "It is split into BCl (bonded to the surface's W) and 2 × Cl (bonded to the surface's W). Within the adsorbate 2 B–Cl bonds opened.", "energy_from_the_same_zero_eV": {"r²SCAN+rVV10": -4.75, "rev-vdW-DF2": -4.26, "vdW-DF2": -3.18}}, "log10_of_the_desorption_rate_per_s": {"about": "Only an estimate, which takes the binding energy for the barrier. Its prefactor of 1e16 per second is assumed, and could be off by two or three powers of ten. Each 0.1 eV of error in the energy is about another, and r²SCAN+rVV10 mostly binds too strongly, so the true rate is probably higher, and may lie outside the range. A reaction may come first.", "150 °C": {"r²SCAN+rVV10": -12, "range_over_the_functionals": [-12, 3]}, "300 °C": {"r²SCAN+rVV10": -5, "range_over_the_functionals": [-5, 7]}}, "in_r²SCAN+rVV10": {"geometry": {"about": "A bond here is a distance within 0.4 Å of the sum of two covalent radii, or 0.3 Å with H.", "binding": "3 of its Cl are each bonded to 1 W of the surface; its B is bonded to 3 W of the surface.", "bonds_to_the_surface": {"adsorbate Cl (which had bonds to 1 B) to surface W": {"ang": [2.54, 2.54, 2.6], "bond_index_ICOBI": [0.31, 0.31, 0.26]}, "adsorbate B (which had bonds to 3 Cl) to surface W": {"ang": [2.38, 2.6, 2.6], "bond_index_ICOBI": [0.39, 0.24, 0.24]}}, "height_of_its_lowest_B_over_the_outermost_W_ang": 1.96, "its_most_changed_bonds_free_and_adsorbed_ang": {"B–Cl": [[1.739, 1.886], [1.739, 1.886], [1.739, 1.886]]}, "angles_free_and_adsorbed_deg": {"at its bonded B": [[120.0, 120.0, 120.0], [107.4, 108.5, 108.5]]}, "largest_move_in_the_slab_but_for_H_ang": {"W": 0.1}, "shortest_distance_to_its_periodic_images_ang": 7.91}, "parts_of_the_energy_eV": {"straining_the_slab": 0.19, "straining_the_adsorbate": 1.97, "joining_the_two_in_those_shapes": -4.51}, "rVV10's_term_within_the_whole_eV": -0.54, "bader_charges_e": {"net_on_the_adsorbate's_atoms": -0.93, "at_its_closest_bonds_before_and_after": {"adsorbate Cl (which had bonds to 1 B)": [-0.71, -0.67], "adsorbate B (which had bonds to 3 Cl)": [2.12, 1.08], "surface W": [-0.06, 0.23]}}, "dipole_of_the_free_adsorbate_debye": 0.0, "work_function_clean_and_covered_eV": [4.99, 4.61], "d_band_centre_of_the_clean_site_from_the_fermi_level_eV": {"W": 0.0}, "vibrations": {"about": "Harmonic and unscaled. The slab is fixed but for atoms bonded to the adsorbate (unless 6.5 or more times as heavy as their partner), so some modes are partly the slab's. The zero-point change is with all of it fixed. The adsorbed list has only modes with over 12% of their kinetic energy on the adsorbate. Modes against the surface are rough, and those under 100 cm⁻¹ aren't listed.", "free_per_cm": [956, 953, 471, 455, 254, 254], "adsorbed_per_cm": [595, 571, 481, 327, 228, 211, 210, 195, 183, 109], "change_of_zero_point_energy_on_adsorption_eV": -0.01}, "structure": {"about": "In Å, from the slab's nearest atom, with z along the outward normal.", "cell_ang": [[10.951, 0.0, 0.0], [-3.65, 10.325, 0.0], [0.0, 0.0, 28.0]], "adsorbate": ["B -1.16 0.82 1.90", "Cl -2.77 0.10 2.57", "Cl -1.01 2.58 2.57", "Cl 0.28 -0.20 2.57"], "nearest_atoms_of_the_slab": ["W 0.00 0.00 0.00", "W -0.90 2.61 0.03", "W -2.76 -0.03 0.03", "W 2.76 0.00 -0.08", "W 0.92 -2.60 -0.08", "W -3.68 2.60 -0.09", "W -1.82 5.18 -0.08", "W -5.49 -0.01 -0.08", "W -1.82 -2.62 -0.09", "W 1.86 2.59 -0.09"]}}, "as_the_other_functionals_relaxed_it": {"rev-vdW-DF2": {"lattice_longer_by_percent": 0.3, "bond_from_its_Cl_to_W_ang": 2.55}, "vdW-DF2": {"lattice_longer_by_percent": 2.7, "binding": "Its B is bonded to 3 W of the surface; 3 of its Cl are each bonded to 1 W of the surface.", "bond_from_its_B_to_W_ang": 2.43}}, "orbital_levels_from_the_vacuum_eV": {"about": "An empty level within 1.2 eV of the vacuum is left out.", "r²SCAN+rVV10": {"free_adsorbate": {"highest_filled": -8.0, "lowest_empty": -2.4}}}, "runs_below": "They are those on the slab with its adsorbate, and any that ran out of memory. The references' had like inputs, and are left out with their warnings. The first steps were stopped after six on purpose, which the DFT code can call a failure.", "run_times": ["relaxations with a learned potential, and not DFT (68 atoms): 11 s on one shared H100.", "search for poses with the learned potential PET-MAD-S 1.6.0 and D3 (68 atoms): 863 s on 16 vCPUs (AMD EPYC).", "r²SCAN+rVV10 first steps from several poses in the DFT code, 4 runs (68 atoms): 433 to 2,211 s each on 8 vCPUs (AMD EPYC).", "r²SCAN+rVV10 relaxation, 3 runs (68 atoms): 578 to 788 s each on 8 vCPUs (AMD EPYC, Intel Xeon).", "r²SCAN+rVV10 forces at displaced structures, for vibrations, in the DFT code (68 atoms): 6,495 s on 8 vCPUs (AMD EPYC).", "run in the DFT code that needed more memory, 2 runs: 329 to 366 s each on 8 vCPUs (AMD EPYC).", "r²SCAN+rVV10 single point (68 atoms): 526 s on 16 vCPUs (AMD EPYC).", "r²SCAN+rVV10 single point (68 atoms): 531 s on 8 vCPUs (AMD EPYC).", "rev-vdW-DF2 relaxation, 2 runs (68 atoms): 218 to 222 s each on 8 vCPUs (AMD EPYC).", "rev-vdW-DF2 single point, 2 runs (68 atoms): 137 to 149 s each on 8 vCPUs (AMD EPYC).", "vdW-DF2 relaxation, 2 runs (68 atoms): 377 to 387 s each on 8 vCPUs (AMD EPYC).", "vdW-DF2 single point, 2 runs (68 atoms): 72 to 81 s each on 16 vCPUs (AMD EPYC)."]}